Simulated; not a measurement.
{"formula": "Ti2AlC", "space_group": "P6_3/mmc", "property": "dilute substitutional solute", "of": {"solute": "W"}, "method": {"name": "r²SCAN supercell, relaxed in a fixed cell and corrected for its strain", "program": "dft", "known_error": "In pure non-magnetic metals, plain r²SCAN missed 22 measured heats of solution by 0.13 eV on average and up to 0.5, 32 changes of volume by 0.6 Å³ and up to 3.8, with transition metals' the worst, and 18 bindings with a vacancy by 0.07 eV and up to 0.2, and all three heats at saturation were 0.3 to 0.7 eV too high; no compound was checked."}, "notes": ["One atom of W took the place of one of Ti or Al or C in a supercell of 96 atoms that repeats every 10.6 Å, and the atoms were relaxed in the fixed cell. Each of three unlike sites was calculated."], "caution": "Some of these results are doubtful; see the notes after them.", "values": {"replaces": "Ti", "heat_of_solution_from_its_element_eV": 0.15, "chemical_potential_of_the_replaced_atom_for_that_heat_from_its_element_eV": -0.66, "heat_of_solution_at_saturation_eV": 0.15, "change_of_volume_Å3_per_solute_atom": -3.9, "strongest_binding_with_a_neighbouring_vacancy_that_is_not_rare_at_that_chemical_potential_eV": -0.1, "that_vacancy_is_of": "C"}, "structure": {"cell": {"a": 3.055, "c": 13.717}, "sites": [["Ti", "4f", "1/3", "2/3", 0.5834], ["Al", "2c", "1/3", "2/3", 0.25], ["C", "2a", 0, 0, 0]], "relaxed_in": "r²SCAN", "starting_structure": "a calculated one from the Materials Project"}, "ground_state": {"method": "r²SCAN", "program": "dft", "energy_above_hull_meV_per_atom": 0, "magnetic_order": "none"}, "notes_on_the_results": {"notes": ["Its heat of solution on Ti is 0.15 eV, counted from bcc W (space group Im-3m). That is for the growth of the host that favours the solute most, with a chemical potential, counted from the element at 0 K, of −0.66 eV for Ti, in equilibrium with solid TiAl₂ from the Materials Project and solid Ti₃AlC₂ from the Materials Project. The heat would be 1.68 eV on Al and 3.58 eV on C, in the growth that favours each. So those differences needn't be site preferences. The W prefers the site of Ti to that of Al by 1.99 eV where the host is grown poorest in Ti, the site of Ti to that of Al by 1.03 eV where it is poorest in Al, and the site of Ti to that of Al by 1.13 eV where it is poorest in C. None of the compounds of W that were calculated would form first in that growth, so the heat at saturation is the same. The higher the heat at saturation, the less dissolves.", "With the W on Ti, relaxing moves the nearest atoms: 3 C by 0.01 Å inwards. The W stays on the site, and as nearest neighbours has 3 C at 2.09 Å. By the cell's stress and the host's bulk modulus, each atom of W would shrink the crystal by 3.9 Å³, or 28% of a mean atom's volume. The W has next to no moment.", "On Al the W would change the volume by −4.6 Å³, and has 6 Ti at 2.85 Å and 6 Al at 3.01 Å.", "Its binding energy with a vacancy of C at 2.10 Å is −0.10 eV, so they repel. There the W, which is on Ti, moves 0.06 Å away from the empty site. With other neighbours it is 0.42 eV for Ti at 2.89 Å, 0.19 eV for Ti at 3.06 Å and −0.21 eV for Al at 2.89 Å. Each is counted from the solute and the vacancy in cells of their own, with every cell corrected for its strain. A lone vacancy takes 1.85 eV on C, 2.66 eV on Al and 4.83 eV on Ti, in the growth for which the heat of solution is given. The vacancies' order may differ at other chemical potentials. No other form of a vacancy was sought, such as one in which another element's atom has moved in or two neighbours have bonded, and that can be much cheaper. A kind that takes over 0.3 eV more than the cheapest is rare, and its binding doesn't count. Some of the cells behind the other figures, with a vacancy of Al, have moments that the real crystal may lack, though those largely cancel. Where a pair has such moments and its lone vacancy has none, its binding may be too high by what they gain.", "With the W on C, a check fails. Of the 53 atoms over 5.3 Å away, it moves 1 by more than the 0.5 Å that is allowed. The largest such move is Al's 1.25 Å, so the supercell may be too small for it, or the crystal unstable. That bears only on a much dearer site's figure.", "No site between the atoms was calculated. From the site of C, the W moved 2.0 Å and drove one Ti 2.5 Å from its own, so the figures for that site are for a rearranged form, and not for a plain substitution. Each cell without a vacancy was relaxed again after the W had been pushed 0.3 Å off its place, so that no symmetry could hold it. That lowered the cell's energy by 3.23 eV for the lone W on C, and the results above are for that form. That relaxation also gained 0.05 eV for the lone W on Al, but a later run or check failed there, so the results above leave that out. The cells with a vacancy kept their starting symmetry. A lower form may still have been missed. Zero-point motion and the entropy of vibrations are left out."]}, "run_times": {"this_property": ["Choice of a supercell: 2 s on 16 vCPUs (Intel Xeon).", "r²SCAN single point, 4 runs: from 13 s (8 atoms, 2,160 k-points) to 7.3 min (95 atoms, 18 k-points, spin-polarised) on 4 vCPUs, summing to 8.0 min.", "r²SCAN single point, 25 runs: from 60 s (95 atoms, 18 k-points, spin-polarised) to 12 min (96 atoms, 180 k-points) on 16 vCPUs, summing to 2.1 h.", "r²SCAN single point (95 atoms, 180 k-points, spin-polarised): 18 min on 32 vCPUs (Intel Xeon).", "r²SCAN relaxation in a fixed cell, 25 runs (18 k-points): from 36 s (95 atoms, 4 steps) to 22 min (96 atoms, spin-polarised, 6 steps) on 16 vCPUs, summing to 95 min.", "r²SCAN relaxation in a fixed cell, 2 runs (18 k-points): 7.4 min (95 atoms, 5 steps) and 8.0 min (96 atoms, 4 steps) on 4 vCPUs (Intel Xeon).", "r²SCAN single point, out of memory (96 atoms, 180 k-points, spin-polarised): 17 s on 32 vCPUs (Intel Xeon).", "Together these used 71 vCPU-hours.", "Its runs, timed or not, include those on the perfect crystal, but not any shared ones behind its elements' energies and its competing phases."]}}